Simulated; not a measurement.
{"material": "amorphous As₁₉Ge₁₆Se₆₅", "family": "selector and phase-change alloys", "design": {"base": "Se", "second": "Ge", "second_percent": 16, "third": "As", "third_percent": 19, "fourth": null, "fourth_percent": 0}, "nominal_atomic_percent": {"As": 19.0, "Ge": 16.0, "Se": 65.0}, "method": "One cell of this glass, which learned potentials quenched from the melt and DFT then relaxed. One cell's values scatter about the glass's. The melts were cooled under a load, which was chosen to bring six trial glasses near their measured densities. So fast a quench leaves more disorder than a real glass has, and the composition may really crystallise or unmix. VASP then calculated the cells in r²SCAN+rVV10 at one k-point, without spin. A cell counts as relaxed if no force is over 0.15 eV/Å. A learned potential proposes how the ions follow a strain or a field, and directions in which it slides are pinned. That can leave one cell's modulus a fifth too high. The moduli are Voigt's averages, an upper bound. Neighbours are counted within 0.4 Å of the sum of their covalent radii but not across four-membered rings, and their means are over the atoms. The mean bond length averages each kind of bond's median. The formation energy is from the elements' crystals and molecules, whose runs had their own cutoff and k-meshes, with no correction. The electrons' responses are plain r²SCAN's. The spectrum is of independent electrons on a finer mesh, with the empty bands raised by HSE06's shift. Tauc's line is fitted where α is 100,000 to 400,000 per cm. The index is at 1550 nm, from that spectrum alone. The index leaves out the defects' absorption, below the Tauc gap or under 0.25 eV in r²SCAN. A nearly gapless cell's index can be a fifth from the others'.", "check_against_measurements": {"summary": "Against measurements on chalcogenide films and glasses, this method's mean error, and its root-mean-square error in a change, were: density 3% low and 4% (32 cases, and 1 with no value); Young's modulus 14% low and 20% (32 cases); index 7% high and 11% (18 cases); dielectric constant κ 4% high and 24% (8 cases, and 2 with no value); Tauc gap 22% low and 29% (27 cases). Over amorphous materials of all sorts, they were 1% high and 2% for 50 bond lengths, and 1% high and 13% for 53 coordination numbers. Between like materials the Tauc gap did no better than predicting no change. There were too few cases to judge dielectric constant κ. No formation energy or thermal conductivity was compared.", "properties": {"density": {"bar": "met", "least_change_taken_as_resolved": "10%"}, "Young's modulus": {"bar": "missed, with an error in a change of 20%, against a bar of 13% and 44% for predicting no change", "least_change_taken_as_resolved": "22%"}, "refractive index": {"bar": "missed, with an error in a change of 11%, against a bar of 3.5% and 22% for predicting no change", "least_change_taken_as_resolved": "13%"}, "mean bond length": {"bar": "missed, with an error in a change of 2.7% among films, against a bar of 2% and 22% for predicting no change", "least_change_taken_as_resolved": "4%"}, "mean coordination number": {"bar": "missed, with an error in a change of 13% (15% among films), against a bar of 10% and 69% for predicting no change", "least_change_taken_as_resolved": "17%"}}, "failed": {"Tauc gap, between like materials": "an error in a change of 29%, against a bar of 9% and 24% for predicting no change"}}, "atoms_in_the_cell": {"As": 20, "Ge": 16, "Se": 67}, "density_g_per_cm3": 4.325, "youngs_modulus_gpa": 14.753, "mean_coordination": 2.505, "mean_bond_length_angstrom": 2.402, "formation_energy_ev_per_atom": -0.116, "bulk_modulus_gpa": 12.642, "shear_modulus_gpa": 5.65, "failures": [], "structure_from_the_learned_potential": {"cubic_cell_side_angstrom": 14.541, "positions_angstrom": {"As": [[5.376, 6.843, 2.68], [5.429, 11.513, 12.572], [3.207, 4.57, 9.901], [6.418, 13.975, 10.556], [5.623, 9.397, 8.224], [12.068, 10.369, 12.162], [9.847, 5.902, 11.177], [3.626, 6.895, 6.945], [12.895, 11.784, 14.098], [3.228, 8.702, 10.844], [12.948, 10.878, 7.395], [11.613, 8.303, 0.555], [12.824, 0.187, 2.536], [1.748, 6.958, 5.258], [11.091, 13.025, 9.671], [13.553, 1.147, 7.512], [7.296, 13.447, 0.522], [6.121, 6.382, 11.555], [10.693, 6.393, 6.868], [2.305, 12.14, 3.618]], "Ge": [[0.539, 5.116, 2.543], [9.643, 13.995, 3.485], [0.289, 2.36, 10.911], [7.428, 1.108, 6.014], [13.935, 6.307, 0.065], [14.388, 1.782, 3.666], [1.254, 9.302, 13.769], [9.283, 12.461, 6.625], [11.748, 3.732, 9.824], [0.071, 0.373, 14.003], [6.332, 4.435, 4.916], [3.955, 9.708, 1.588], [10.856, 8.017, 4.265], [12.991, 7.443, 6.805], [6.298, 3.608, 1.215], [7.052, 2.14, 12.581]], "Se": [[5.508, 12.867, 2.192], [14.255, 13.062, 12.593], [0.088, 10.619, 0.817], [3.034, 8.047, 0.162], [7.404, 11.44, 5.612], [5.521, 8.72, 11.691], [13.326, 3.89, 3.535], [1.879, 1.664, 2.373], [10.295, 9.098, 13.243], [10.959, 1.416, 3.411], [8.689, 7.522, 9.7], [3.919, 5.479, 11.986], [5.812, 5.814, 0.515], [4.7, 4.725, 6.654], [6.828, 11.614, 10.569], [4.033, 0.138, 5.093], [10.825, 5.666, 4.573], [0.237, 5.845, 6.761], [9.374, 3.845, 9.961], [7.423, 0.199, 3.816], [0.202, 12.253, 4.739], [13.278, 8.892, 8.69], [6.172, 9.032, 2.072], [9.895, 8.755, 2.231], [14.304, 7.335, 2.18], [5.201, 0.937, 6.914], [6.212, 2.889, 10.417], [12.519, 2.189, 11.446], [5.346, 2.018, 14.241], [12.621, 3.42, 7.659], [11.586, 5.92, 0.092], [6.807, 6.228, 9.19], [10.856, 12.45, 4.875], [7.432, 11.375, 13.956], [8.777, 3.594, 13.415], [7.378, 6.263, 3.88], [0.866, 0.969, 9.097], [3.831, 12.311, 5.455], [2.139, 10.574, 11.969], [1.614, 1.648, 12.738], [2.479, 9.76, 3.463], [9.419, 12.748, 1.496], [5.047, 8.582, 6.015], [0.716, 10.944, 6.656], [3.96, 2.251, 10.218], [4.011, 11.899, 0.647], [9.574, 8.44, 6.238], [4.702, 13.814, 12.256], [8.948, 0.119, 7.528], [14.354, 7.727, 12.728], [6.17, 11.687, 7.586], [0.829, 4.457, 0.264], [8.232, 0.159, 12.007], [0.723, 1.55, 5.888], [12.701, 1.375, 0.438], [10.562, 12.215, 11.869], [12.132, 6.019, 10.368], [0.88, 4.637, 10.584], [13.371, 12.371, 9.262], [13.009, 8.862, 4.865], [1.439, 14.179, 1.265], [8.185, 3.355, 5.979], [9.974, 11.204, 8.5], [8.626, 3.115, 1.17], [3.449, 10.165, 8.935], [2.452, 5.068, 3.926], [5.252, 3.049, 3.278]]}}, "structure_relaxed_by_dft": {"cubic_cell_side_angstrom": 14.507, "positions_angstrom": {"As": [[5.433, 6.739, 2.571], [5.444, 11.477, 12.486], [3.187, 4.515, 9.893], [6.33, 13.952, 10.439], [5.602, 9.447, 8.205], [12.061, 10.41, 12.202], [9.838, 5.945, 11.116], [3.665, 6.803, 6.931], [12.92, 11.815, 14.116], [3.17, 8.675, 10.874], [12.929, 10.881, 7.459], [11.546, 8.28, 0.645], [12.868, 0.176, 2.543], [1.746, 6.939, 5.278], [11.012, 13.021, 9.694], [13.56, 1.095, 7.488], [7.28, 13.412, 0.51], [6.081, 6.358, 11.562], [10.668, 6.387, 6.958], [2.056, 12.085, 3.497]], "Ge": [[0.51, 5.105, 2.561], [9.65, 13.928, 3.474], [0.279, 2.367, 10.838], [7.366, 1.037, 5.987], [13.836, 6.293, 0.074], [14.381, 1.805, 3.661], [1.214, 9.267, 13.8], [9.252, 12.358, 6.611], [11.686, 3.666, 9.739], [0.138, 0.468, 13.981], [6.353, 4.384, 4.886], [3.882, 9.652, 1.629], [10.827, 8.005, 4.329], [12.957, 7.445, 6.873], [6.456, 3.614, 1.133], [7.091, 2.181, 12.457]], "Se": [[5.544, 12.773, 2.195], [14.325, 13.071, 12.62], [0.084, 10.615, 0.893], [2.981, 7.97, 0.206], [7.434, 11.289, 5.541], [5.433, 8.676, 11.816], [13.274, 3.892, 3.598], [1.919, 1.861, 2.392], [10.274, 9.192, 13.329], [11.007, 1.377, 3.482], [8.595, 7.592, 9.732], [3.908, 5.401, 11.977], [6.302, 5.898, 0.463], [4.704, 4.625, 6.63], [6.783, 11.604, 10.464], [4.073, 0.115, 4.847], [10.748, 5.652, 4.662], [0.252, 5.863, 6.827], [9.311, 3.918, 9.865], [7.414, 0.144, 3.78], [0.023, 12.192, 4.727], [13.219, 8.891, 8.764], [6.104, 9.013, 2.151], [9.821, 8.726, 2.296], [14.205, 7.309, 2.201], [5.082, 0.937, 6.759], [6.222, 2.909, 10.293], [12.472, 2.097, 11.338], [5.367, 2.124, 14.102], [12.561, 3.348, 7.583], [11.483, 5.895, 0.113], [6.759, 6.245, 9.181], [10.839, 12.36, 4.86], [7.395, 11.319, 13.941], [8.856, 3.58, 13.315], [7.363, 6.278, 3.948], [0.944, 1.006, 9.034], [3.749, 12.259, 5.189], [2.089, 10.547, 11.99], [1.648, 1.683, 12.634], [2.381, 9.69, 3.486], [9.459, 12.751, 1.44], [5.051, 8.505, 6.014], [0.728, 11.056, 6.7], [3.988, 2.188, 10.192], [3.968, 11.845, 0.685], [9.515, 8.422, 6.303], [4.655, 13.774, 12.186], [8.873, 0.039, 7.53], [14.223, 7.765, 12.735], [6.027, 11.692, 7.365], [0.798, 4.458, 0.269], [8.187, 0.163, 11.868], [0.765, 1.486, 5.863], [12.709, 1.409, 0.461], [10.527, 12.251, 11.92], [12.154, 5.927, 10.314], [0.836, 4.656, 10.543], [13.306, 12.366, 9.355], [12.991, 8.864, 4.941], [1.619, 14.349, 1.233], [8.177, 3.273, 5.968], [9.966, 11.155, 8.52], [8.734, 2.929, 1.072], [3.385, 10.091, 8.916], [2.442, 5.056, 3.936], [5.292, 3.097, 3.155]]}}, "run_times": ["melt and quench on a learned NEP in LAMMPS, and an anneal on PET-MAD-S 1.6, 6 runs (97 to 103 atoms): 1,016 to 1,145 s each on 4 vCPUs (AMD EPYC).", "r²SCAN+rVV10 relaxation in VASP, 6 runs (97 to 103 atoms): 493 to 1,612 s each on 16 vCPUs (AMD EPYC).", "r²SCAN response to a field in VASP, 3 runs (97 to 103 atoms): 1,230 to 2,595 s each on 16 vCPUs (AMD EPYC, Intel Xeon).", "r²SCAN+rVV10 force constants in VASP, 3 runs (97 to 103 atoms): 451 to 666 s each on 16 vCPUs (AMD EPYC, Intel Xeon).", "r²SCAN+rVV10 elastic constants in VASP, 6 runs (97 to 103 atoms): 1,075 to 2,074 s each on 16 vCPUs (AMD EPYC).", "HSE06 levels in VASP, 4 runs (97 to 103 atoms): 178 to 325 s each on 16 vCPUs (AMD EPYC).", "r²SCAN optical spectrum in VASP, 4 runs (97 to 103 atoms): 445 to 934 s each on 16 vCPUs (AMD EPYC, Intel Xeon).", "r²SCAN response to a field in VASP, with no result: 194 s on 16 vCPUs (AMD EPYC)."]}